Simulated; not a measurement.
{"material": "amorphous SiO₂/largely crystalline HfO₂ with an oxide layer of Mo, at 10.9×10¹⁴ cations/cm²", "family": "thinner and thicker dipole layers between amorphous silica and largely crystalline hafnia", "design": {"dopant": "Mo", "codopant": null, "share": 50, "cations": 12}, "added_cations_1e14_per_cm2": {"Mo": 10.88}, "method": "Learned potentials made this structure. NEP89 quenched the two films, and PET-MAD relaxed them, and then, with every mass set to 25 u, melted the middle of the stack at 5000 K, held it at 3200 K for 4.5 ps, cooled it to 1400 K in 9 ps and then to 100 K, and relaxed it. r²SCAN at 500 eV (PAW, Γ point, dipole correction) then relaxed it for up to 12 steps, towards 0.12 eV/Å. Atoms tagged 0 stayed where the potentials put them, and those tagged 2 moved as one body. The undoped stacks' and crystalline oxides' values were calculated beforehand in the DFT code, with the same PAW files. A threshold shift is the vacuum step of a blank, which is the same stack with a layer of HfO₂, less this stack's. The blank's layer has as many cations as this one. What HSE06 adds to the blank is taken from a blank with eight. No cell was tested for whether bonds still join the silica to the hafnia.", "check_against_measurements": "At this dose the method failed its check. With La, Al and Y, mean shifts from the blank were 0.37 V off, where predicting no shift gives 0.29, though the three came out in the measured order. From the stack with no layer, which wasn't the check's zero, they were 0.20 V off. The measured values were interpolated or scaled from other doses, and the other elements and quantities are unchecked at this one. No measured shift was compared for Mo.", "limits": "There is no silicon channel, gate metal or fixed charge, and the layer was put at the interface by hand. The potentials have no explicit long-range electrostatics. PET-MAD's energies favour large dipoles more than r²SCAN's do, so it probably exaggerates differences between layers. The slab's free faces can set its gap. The melt's height is fixed by an assumed volume for each oxide, which the added thickness mostly repeats.", "note": "This is one small glass. Its step scatters from glass to glass by 0.6 to 1.2 V, depending on the layer, so only the mean of many is a prediction. A state's shares are as the DFT code divides it among the atoms, and another division would give other shares.", "zero_of_the_shifts": "The blank only adds HfO₂ to HfO₂, which should shift nothing, yet its vacuum step lies 0.41 ± 0.05 V from that of the stack with no layer, for an unknown cause. So the zero of these shifts is unsure by about that much, and those from the blank were mostly more negative than the measured ones.", "threshold_shift_of_all_cells_V": {"mean": -0.455, "standard_error": 0.092, "cells": 126, "mean_from_the_stack_with_no_layer": -0.041}, "r2SCAN": {"vacuum_step_hafnia_less_silica_eV": -1.007, "slab_gap_eV": 2.485, "highest_filled_state_shares": {"O": 0.95, "Si": 0.0, "Hf": 0.05, "Mo": 0.0}, "lowest_empty_state_shares": {"O": 0.37, "Si": 0.0, "Hf": 0.02, "Mo": 0.6}, "threshold_shift_V": -0.245, "largest_force_left_eV_per_angstrom": 1.395, "dopants": {"Mo": {"effective_coordination_number": 4.09, "oxygen_bond_angstrom": 1.795, "share_of_its_oxygens_on_Si": 0.09, "share_of_its_oxygens_on_Hf": 0.46}}, "Si_O_Si_bridges": 46, "oxygens_on_one_Si": 4, "O_O_bonds": 0}, "structure_from_the_learned_potentials": {"cell_angstrom": [10.5, 10.5, 33.0], "elements": "O O O O Si O O Si Si Si O O Si O O O O Si Si O O O O O Si Si O Si O O O O O Si Si Si O Si Si Si Si O O O O O O Si O O O O O O O O O O Si Si Si O O Si O O Si O O O Si O O O Hf O O Hf O O O Hf O O Hf O Hf Hf O O O O Hf Hf Hf O O O Hf Hf O O O O O O O Hf Hf Hf Hf O O Hf Hf O O O O Hf O O Hf Hf O Hf O Hf O O O Hf O O O O O O Hf O O O O O O O O O Mo Mo O O O Mo O O O O Mo O O O O Mo O O O Mo O Mo O O O O O O O O O Mo O Mo O O O O O O Mo Mo Mo O", "tags": "010010111110011101101110100110101000000001110010011010100001000001101110212112121222212221121112211222222211111112221111121121121212121222221211111111111111111111111111111111111111111111111111", "positions_angstrom": [[6.782, 2.084, 7.41], [10.305, 7.089, 10.042], [2.41, 1.189, 8.208], [6.141, 0.869, 5.17], [2.286, 7.62, 12.871], [6.708, 7.78, 6.439], [5.624, 7.397, 11.86], [0.077, 1.006, 11.255], [10.13, 5.47, 9.655], [6.702, 8.591, 11.892], [2.439, 3.44, 12.071], [4.824, 8.987, 5.291], [7.979, 6.825, 6.857], [4.833, 2.128, 11.861], [4.76, 6.116, 9.78], [0.275, 4.773, 12.986], [10.348, 5.186, 8.092], [2.539, 0.34, 9.581], [8.666, 7.252, 9.783], [9.706, 1.882, 7.813], [1.523, 1.095, 10.567], [7.227, 8.555, 13.422], [8.493, 5.599, 9.981], [5.014, 4.557, 7.607], [5.262, 0.804, 10.986], [10.426, 5.354, 6.477], [1.465, 5.712, 6.025], [0.852, 3.707, 11.885], [2.133, 9.32, 9.238], [2.702, 5.34, 8.303], [0.507, 4.398, 10.469], [10.083, 3.88, 5.92], [4.337, 7.876, 15.11], [9.359, 0.531, 8.647], [7.016, 2.098, 5.797], [4.957, 0.007, 5.899], [5.346, 5.989, 5.349], [6.513, 0.741, 8.267], [1.21, 9.049, 7.931], [5.143, 7.518, 5.958], [9.977, 2.309, 6.266], [7.824, 8.243, 10.745], [10.475, 10.13, 12.058], [8.468, 5.952, 17.614], [9.336, 6.486, 5.981], [7.905, 10.429, 8.286], [3.929, 0.208, 10.333], [2.366, 6.455, 7.176], [0.948, 1.643, 5.931], [6.038, 10.068, 11.695], [6.174, 1.27, 9.744], [7.331, 5.355, 7.046], [0.602, 7.7, 12.935], [8.602, 1.874, 5.457], [3.933, 3.611, 9.886], [1.222, 7.476, 7.721], [6.362, 3.542, 5.397], [3.753, 7.246, 6.822], [2.174, 0.802, 6.611], [4.546, 6.341, 11.37], [5.979, 4.816, 6.327], [10.334, 9.829, 8.206], [5.356, 10.391, 7.496], [4.13, 4.898, 8.924], [1.809, 9.721, 6.583], [3.071, 7.008, 11.621], [3.974, 3.473, 11.512], [3.577, 0.885, 5.791], [9.383, 0.95, 10.19], [4.626, 4.865, 12.07], [0.714, 9.344, 13.235], [8.545, 7.534, 8.177], [7.759, 5.469, 26.003], [7.725, 1.329, 22.56], [2.508, 6.588, 26.3], [2.493, 7.058, 24.064], [4.154, 6.988, 22.057], [9.51, 1.336, 26.301], [9.52, 6.758, 24.237], [7.757, 7.995, 25.811], [2.834, 5.865, 20.244], [4.258, 4.004, 27.4], [4.249, 2.747, 25.817], [6.008, 7.96, 27.763], [2.507, 1.339, 26.301], [6.492, 7.581, 19.65], [6.01, 6.586, 26.295], [4.257, 9.253, 27.398], [2.51, 5.154, 27.83], [9.452, 4.734, 20.05], [3.924, 9.887, 23.125], [0.755, 7.994, 25.814], [7.774, 7.772, 23.604], [4.595, 0.552, 19.405], [4.302, 3.081, 23.72], [6.011, 5.152, 27.823], [0.756, 2.745, 25.818], [5.884, 1.494, 24.183], [4.369, 7.44, 20.028], [6.009, 1.337, 26.3], [9.509, 2.709, 27.771], [2.505, 7.961, 27.769], [6.008, 10.401, 27.826], [2.509, 10.403, 27.827], [4.257, 0.222, 26.007], [7.757, 2.744, 25.815], [2.816, 0.336, 20.735], [7.658, 2.986, 23.731], [5.882, 0.318, 22.419], [0.757, 3.021, 23.664], [4.49, 8.011, 23.714], [6.03, 6.794, 24.228], [2.413, 8.323, 20.06], [0.758, 9.25, 27.398], [7.759, 9.249, 27.396], [9.509, 10.399, 27.828], [0.003, 9.603, 20.83], [6.265, 9.136, 23.415], [7.783, 3.823, 21.69], [9.541, 0.4, 22.265], [3.883, 4.101, 21.73], [7.759, 0.22, 26.009], [2.413, 5.662, 22.375], [9.514, 5.337, 21.981], [9.507, 7.958, 27.766], [0.544, 8.034, 23.718], [4.213, 1.642, 22.249], [7.76, 4.003, 27.396], [6.0, 4.037, 23.744], [9.507, 5.152, 27.825], [8.775, 9.002, 18.796], [0.759, 4.001, 27.402], [0.885, 4.312, 22.079], [6.007, 2.712, 27.768], [0.872, 1.56, 22.168], [0.759, 0.218, 26.008], [0.76, 5.467, 26.009], [2.507, 2.711, 27.773], [9.51, 6.586, 26.296], [4.25, 7.997, 25.813], [7.677, 9.777, 21.222], [4.257, 5.471, 26.008], [1.453, 9.716, 23.064], [9.69, 1.546, 24.098], [9.33, 9.211, 23.394], [2.596, 4.261, 23.915], [5.244, 5.344, 19.679], [1.142, 5.841, 17.653], [6.999, 9.809, 14.838], [5.297, 7.371, 16.419], [0.964, 9.34, 18.0], [7.5, 3.16, 18.812], [1.076, 1.323, 19.255], [1.557, 0.791, 17.761], [2.49, 1.675, 24.121], [5.542, 0.092, 14.631], [2.38, 9.239, 13.083], [4.996, 9.474, 20.633], [3.888, 4.286, 19.928], [6.839, 8.483, 16.146], [10.263, 3.801, 17.578], [9.404, 4.092, 23.649], [10.418, 7.012, 19.471], [1.969, 4.19, 17.553], [3.29, 0.146, 17.944], [2.112, 2.346, 16.948], [10.214, 6.441, 15.32], [7.261, 9.173, 19.556], [8.331, 0.266, 13.82], [0.725, 8.568, 19.584], [6.261, 10.296, 18.493], [10.458, 0.819, 16.792], [9.632, 2.472, 14.812], [10.498, 2.358, 12.125], [6.186, 1.472, 20.563], [0.658, 6.804, 22.151], [0.258, 10.008, 14.614], [7.931, 0.381, 16.179], [8.117, 6.729, 22.012], [9.829, 5.323, 18.37], [3.619, 4.689, 17.586], [2.536, 0.548, 22.442], [4.362, 7.588, 18.001], [1.566, 4.365, 15.494], [2.474, 6.541, 14.095], [5.739, 5.768, 16.155], [9.138, 1.525, 20.404], [1.945, 3.752, 19.281], [0.907, 5.616, 14.486], [7.693, 2.545, 20.363], [9.466, 0.856, 15.227], [4.279, 2.618, 19.357]]}, "structure_after_r2SCAN": {"cell_angstrom": [10.5, 10.5, 33.0], "elements": "O O O O Si O O Si Si Si O O Si O O O O Si Si O O O O O Si Si O Si O O O O O Si Si Si O Si Si Si Si O O O O O O Si O O O O O O O O O O Si Si Si O O Si O O Si O O O Si O O O Hf O O Hf O O O Hf O O Hf O Hf Hf O O O O Hf Hf Hf O O O Hf Hf O O O O O O O Hf Hf Hf Hf O O Hf Hf O O O O Hf O O Hf Hf O Hf O Hf O O O Hf O O O O O O Hf O O O O O O O O O Mo Mo O O O Mo O O O O Mo O O O O Mo O O O Mo O Mo O O O O O O O O O Mo O Mo O O O O O O Mo Mo Mo O", "tags": "010010111110011101101110100110101000000001110010011010100001000001101110212112121222212221121112211222222211111112221111121121121212121222221211111111111111111111111111111111111111111111111111", "positions_angstrom": [[6.782, 2.084, 7.41], [10.298, 7.127, 10.034], [2.41, 1.189, 8.208], [6.141, 0.869, 5.17], [2.369, 7.53, 12.923], [6.708, 7.78, 6.439], [5.624, 7.41, 11.911], [0.159, 1.027, 11.298], [10.146, 5.502, 9.67], [6.72, 8.598, 11.964], [2.508, 3.44, 12.071], [4.824, 8.987, 5.291], [7.979, 6.825, 6.857], [4.85, 2.097, 11.856], [4.775, 6.107, 9.791], [0.555, 4.667, 13.274], [10.348, 5.186, 8.092], [2.56, 0.338, 9.578], [8.659, 7.255, 9.79], [9.706, 1.882, 7.813], [1.588, 1.126, 10.578], [7.256, 8.65, 13.492], [8.507, 5.603, 9.978], [5.014, 4.557, 7.607], [5.278, 0.782, 10.981], [10.426, 5.354, 6.477], [1.465, 5.712, 6.025], [0.92, 3.746, 11.974], [2.131, 9.324, 9.237], [2.702, 5.34, 8.303], [0.522, 4.532, 10.614], [10.083, 3.88, 5.92], [3.799, 8.464, 16.323], [9.359, 0.531, 8.647], [7.016, 2.098, 5.797], [4.957, 0.007, 5.899], [5.346, 5.989, 5.349], [6.513, 0.741, 8.267], [1.21, 9.049, 7.931], [5.143, 7.518, 5.958], [9.977, 2.309, 6.266], [7.822, 8.216, 10.793], [10.689, 10.224, 12.214], [9.412, 5.468, 18.47], [9.336, 6.486, 5.981], [7.905, 10.429, 8.286], [3.964, 0.183, 10.298], [2.366, 6.455, 7.176], [0.948, 1.643, 5.931], [6.053, 10.061, 11.706], [6.195, 1.26, 9.749], [7.331, 5.355, 7.046], [0.725, 7.737, 13.037], [8.602, 1.874, 5.457], [3.951, 3.608, 9.882], [1.222, 7.476, 7.721], [6.362, 3.542, 5.397], [3.753, 7.246, 6.822], [2.174, 0.802, 6.611], [4.598, 6.308, 11.392], [5.979, 4.816, 6.327], [10.334, 9.829, 8.206], [5.356, 10.391, 7.496], [4.13, 4.898, 8.924], [1.809, 9.721, 6.583], [3.087, 6.87, 11.658], [4.033, 3.462, 11.507], [3.577, 0.885, 5.791], [9.472, 0.886, 10.218], [4.734, 4.827, 12.068], [0.972, 9.364, 13.308], [8.545, 7.534, 8.177], [8.724, 4.927, 26.852], [8.667, 0.822, 23.364], [3.472, 6.046, 27.149], [3.451, 6.528, 24.907], [5.093, 6.525, 22.861], [10.474, 0.795, 27.15], [10.479, 6.233, 25.082], [8.722, 7.454, 26.66], [3.665, 5.414, 21.12], [5.222, 3.463, 28.249], [5.214, 2.206, 26.666], [6.972, 7.419, 28.612], [3.472, 0.798, 27.15], [7.285, 7.069, 20.528], [6.974, 6.045, 27.144], [5.221, 8.712, 28.247], [3.475, 4.612, 28.679], [10.54, 4.374, 20.856], [4.845, 9.367, 23.961], [1.719, 7.453, 26.663], [8.726, 7.245, 24.448], [5.468, 0.099, 20.232], [5.275, 2.546, 24.564], [6.975, 4.611, 28.672], [1.72, 2.204, 26.668], [6.844, 0.963, 25.025], [5.2, 6.953, 20.82], [6.973, 0.796, 27.149], [10.473, 2.168, 28.62], [3.47, 7.42, 28.618], [6.972, 9.86, 28.675], [3.473, 9.862, 28.676], [5.222, -0.319, 26.856], [8.722, 2.203, 26.664], [3.673, -0.067, 21.538], [8.631, 2.447, 24.581], [6.82, -0.218, 23.222], [1.713, 2.507, 24.519], [5.446, 7.486, 24.553], [6.982, 6.271, 25.068], [3.324, 7.942, 20.913], [1.722, 8.708, 28.247], [8.723, 8.708, 28.245], [10.473, 9.858, 28.677], [0.858, 9.109, 21.634], [7.206, 8.606, 24.233], [8.828, 3.299, 22.512], [10.484, -0.121, 23.112], [4.813, 3.635, 22.49], [8.723, -0.322, 26.858], [3.368, 5.154, 23.21], [10.482, 4.82, 22.824], [10.472, 7.417, 28.615], [1.501, 7.509, 24.561], [5.156, 1.131, 23.077], [8.724, 3.462, 28.245], [6.972, 3.5, 24.555], [10.471, 4.611, 28.674], [9.568, 8.45, 19.597], [1.723, 3.46, 28.252], [1.847, 3.789, 22.934], [6.971, 2.171, 28.617], [1.802, 1.046, 23.038], [1.723, -0.323, 26.857], [1.724, 4.926, 26.858], [3.471, 2.17, 28.622], [10.474, 6.044, 27.145], [5.214, 7.456, 26.662], [8.569, 9.258, 22.036], [5.221, 4.929, 26.857], [2.379, 9.179, 23.839], [10.613, 1.017, 24.957], [10.28, 8.684, 24.229], [3.571, 3.715, 24.748], [5.925, 4.92, 20.13], [2.022, 5.454, 18.05], [7.385, 9.893, 14.935], [5.222, 7.798, 16.98], [1.875, 9.048, 18.832], [8.535, 2.645, 19.676], [1.926, 1.134, 19.747], [2.437, 0.453, 18.324], [3.448, 1.12, 24.956], [6.206, 0.521, 14.64], [2.614, 9.137, 13.083], [5.914, 9.07, 21.5], [4.711, 3.81, 20.675], [6.676, 8.796, 16.319], [11.212, 3.376, 18.285], [10.371, 3.563, 24.515], [11.502, 6.596, 20.064], [2.85, 3.847, 17.789], [4.167, -0.084, 18.678], [2.823, 1.926, 17.331], [10.79, 6.114, 15.739], [8.076, 8.657, 20.386], [8.886, 0.095, 14.219], [1.668, 8.186, 20.363], [7.099, 9.784, 19.299], [11.326, 0.222, 17.242], [10.192, 2.156, 15.569], [10.539, 2.404, 12.13], [7.112, 0.979, 21.367], [1.603, 6.298, 22.986], [0.744, 9.923, 14.773], [8.514, 0.074, 16.584], [9.087, 6.215, 22.854], [10.832, 4.877, 19.131], [4.435, 4.171, 17.31], [3.479, 0.034, 23.284], [5.081, 7.514, 18.865], [2.191, 4.082, 15.726], [2.706, 6.512, 14.176], [5.49, 6.312, 16.244], [10.107, 0.988, 21.239], [3.15, 3.523, 19.591], [1.404, 5.321, 14.789], [8.662, 1.998, 21.216], [10.097, 0.507, 15.871], [5.228, 2.163, 20.18]]}, "run_times": ["melt and quench of 2 cells with the learned potential PET-MAD, 64 runs (192 atoms): 2,609 to 7,186 s each on 4 vCPUs (AMD EPYC, Intel Xeon).", "r²SCAN relaxation, 127 runs (192 atoms): 134 to 1,825 s each on 16 vCPUs (AMD EPYC, Intel Xeon).", "HSE06 single point, 4 runs (192 atoms): 673 to 874 s each on 16 vCPUs (AMD EPYC)."]}